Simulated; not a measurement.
{"formula": "Pd3GaO6", "space_group": "Cmmm", "property": "band gap", "method": {"name": "HSE06, without phonons or spin–orbit coupling", "program": "dft", "known_error": "In our tests HSE06 left no gap in two magnets that are measured to have one of about 1 eV or more."}, "notes": ["The calculation keeps the crystal's symmetry, so it could miss a gap that needs orbitals or charges to order, or atoms to pair.", "Spin–orbit coupling, which is left out, can open a gap in a partly filled 4d or 5d shell.", "The remaining notes are on the crystal's structure and ground state.", "Without a U, r²SCAN can turn an insulating oxide or halide with moments into a metal.", "r²SCAN can give a metal moments that are too large, or that the real one lacks, and can choose the wrong order."], "structure": {"cell": {"a": 7.238, "b": 9.895, "c": 3.088}, "sites": [["Pd", "2a", 0, 0, 0], ["Pd", "4f", 0.25, 0.25, 0.5], ["Ga", "2b", 0.5, 0, 0], ["O", "4j", 0, 0.3677, 0.5], ["O", "8p", 0.2093, 0.1246, 0]], "relaxed_in": "r²SCAN", "starting_structure": "a calculated one from the Alexandria database"}, "values": {"band_gap_eV": 0.0, "sizes_of_the_largest_moments_within_atomic_spheres_μB": {"Pd": 0.31}}, "ground_state": {"method": "r²SCAN", "program": "dft", "energy_above_hull_meV_per_atom": 77, "band_gap_eV": 0.0, "magnetic_order": "antiferromagnetic"}, "run_times": {"this_property": ["HSE06 single point with band energies, 2 runs (20 atoms, 72 k-points, bands at 9 k-points, spin-polarised): 1.7 to 1.9 min each on 16 vCPUs (AMD EPYC).", "PBEsol+U single point, 6 runs (20 atoms, 12 k-points, spin-polarised): 9 to 13 s each on 4 vCPUs (AMD EPYC), summing to 69 s.", "PBEsol+U search for the lowest filling of the orbitals (20 atoms, 12 k-points, spin-polarised, light settings): 2.2 min on 4 vCPUs (AMD EPYC).", "Together these used 72 vCPU-minutes."]}}